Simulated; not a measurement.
{"formula": "C6H10O5", "space_group": "C2", "property": "spin–orbit splittings at the band edges", "method": {"name": "r²SCAN with spin–orbit coupling", "program": "dft", "known_error": "In our tests on 11 semiconductors with no atom heavier than tellurium, r²SCAN's split-off energies were typically 5% under the measured ones (in Carrier and Wei, arXiv:cond-mat/0403409), while its gaps are usually too narrow, and its spin splittings have had only one test against measurement (Sakano et al., arXiv:1205.3005)."}, "notes": ["The bands, and so the gap, were made self-consistent with spin–orbit coupling, with no atom moved.", "Coordinates of k are in the reciprocal axes of the conventional cell.", "The remaining notes are on the crystal's structure and ground state.", "In a crystal of molecules, the gap in r²SCAN+rVV10 was typically 35 to 45% narrower than by G₀W₀ in our tests."], "structure": {"cell": {"a": 18.369, "b": 5.727, "c": 6.3, "beta": 92.66}, "sites": [["C", "4c", 0.1117, 0, 0.1983], ["C", "4c", 0.1256, 0.6581, 0.6285], ["C", "4c", 0.1267, 0.6012, 0.3905], ["C", "4c", 0.1304, 0.4492, 0.7739], ["C", "4c", 0.1624, 0.8157, 0.2905], ["C", "4c", 0.1908, 0.8244, 0.6549], ["H", "4c", 0.0197, 0.643, 0.314], ["H", "4c", 0.057, 0.9208, 0.5805], ["H", "4c", 0.0541, 0.2461, 0.3326], ["H", "4c", 0.0825, 0.3387, 0.745], ["H", "4c", 0.0815, 0.9257, 0.0601], ["H", "4c", 0.1318, 0.5062, 0.939], ["H", "4c", 0.1446, 0.1451, 0.143], ["H", "4c", 0.164, 0.4548, 0.3737], ["H", "4c", 0.179, 0.3462, 0.7471], ["H", "4c", 0.1994, 0.7637, 0.1687], ["O", "4c", 0.0598, 0.5321, 0.292], ["O", "4c", 0.0624, 0.788, 0.68], ["O", "4c", 0.0632, 0.0779, 0.3538], ["O", "4c", 0.2075, 0.914, 0.4655], ["O", "4c", 0.2233, 0.8821, 0.8172]], "relaxed_in": "r²SCAN+rVV10", "starting_structure": "a measured one from the Crystallography Open Database"}, "values": {"r²SCAN_gap_without_the_coupling_eV": 4.68, "r²SCAN_gap_with_the_coupling_eV": 4.68, "valence_top_at": "zone-boundary point k = (0, 0, 0.5)", "conduction_bottom_at": "zone-boundary point k = (0, 0, 0.5)", "valence_spin_splitting_meV": 0, "valence_spin_splitting_coefficient_α_eV_Å": "under 0.05", "conduction_spin_splitting_meV": 0, "conduction_spin_splitting_coefficient_α_eV_Å": "under 0.05"}, "ground_state": {"method": "r²SCAN+rVV10", "program": "dft", "energy_above_hull_meV_per_atom": 200, "magnetic_order": "none"}, "notes_on_the_results": {"notes": ["Without the coupling, neither edge is a threefold level that lies clear of the other bands, so no split-off energy is given.", "Spins at the valence edge: the band's two branches lie within 1 meV of each other. Near the zone-boundary point k = (0, 0, 0.5) they have no splitting that is linear in k, or one with a coefficient under 0.05 eV Å.", "Spins at the conduction edge: the band's two branches lie within 1 meV of each other. Near the zone-boundary point k = (0, 0, 0.5) they have no splitting that is linear in k, or one with a coefficient under 0.05 eV Å."]}, "run_times": {"this_property": ["r²SCAN single point (42 atoms, 32 k-points): 13 s on 4 vCPUs (Intel Xeon).", "r²SCAN single point (42 atoms, 120 k-points): 23 s on 16 vCPUs (Intel Xeon).", "r²SCAN single point with band energies, 3 runs (42 atoms, 32 k-points): from 7 s (bands at 22 k-points) to 20 s (bands at 75 k-points) on 16 vCPUs, summing to 35 s.", "r²SCAN+SOC single point with band energies (42 atoms, 32 k-points, with a search for the band edges over many further k-points): 1.9 min on 16 vCPUs (Intel Xeon).", "Together these used 47 vCPU-minutes."]}}